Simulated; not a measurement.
{"formula": "VSe2", "space_group": "Fmm2", "property": "Bader charges", "method": {"name": "r²SCAN+rVV10, with Bader's analysis of the density", "program": "our DFT code", "known_error": "In our tests on over 100 crystals, our DFT code's and VASP's mean charges of an element differed by 0.01 e in the median, and by about 0.3 e at most, in perchlorates, where our DFT code's match a calculation with all the electrons."}, "notes": ["A Bader charge is not an oxidation state: in a salt it's usually smaller, and in an alloy it also counts how the atoms share the space.", "Our own script averages the atoms' charges, and gives any maximum of the density on a bond between two like atoms of a non-metal or metalloid to those atoms.", "The remaining notes are on the crystal's structure and ground state.", "Without a U, the gap in r²SCAN+rVV10 of a compound with moments on an open d shell can be several times too narrow.", "r²SCAN+rVV10 can choose the wrong magnetic order, or give one to a crystal that really has none."], "structure": {"cell": {"a": 3.343, "b": 12.962, "c": 5.76}, "sites": [["V", "4a", 0, 0, 0], ["Se", "8c", 0, 0.122, 0.3338]], "relaxed_in": "r²SCAN+rVV10", "starting_structure": "a calculated one from the Alexandria database"}, "values": {"mean_charges_e": {"V": 1.36, "Se": -0.68}, "mean_basin_volumes_Å3": {"V": 9.9, "Se": 26.3}}, "ground_state": {"method": "r²SCAN+rVV10", "program": "our DFT code", "energy_above_hull_meV_per_atom": 10, "magnetic_order": "antiferromagnetic"}, "run_times": {"this_property": ["Our DFT code, r²SCAN+rVV10 single point with Bader charges (6 atoms, 384 k-points, spin-polarised): 59 s on 4 vCPUs (AMD EPYC)."]}}